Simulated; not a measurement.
{"fragment": "CH2OH", "formula": "CH3O", "covered_by": "Cl*, 8 in the cell, or 7.2 a nm²", "face": "Mo(321)", "about": "Part of a network of reactions for the thermal atomic layer deposition of Mo on itself. The slab was cut from the crystal at rev-vdW-DF2's lattice (a = 3.149 Å), and is 8.2 Å thick, with its lowest 45% of atoms held. It has narrow (110) terraces, between close-packed steps. In rev-vdW-DF2's tests of this slab with Cl, CO and an adatom, a finer k-mesh than the energies' moved an energy of adsorption by up to 0.02 eV (0.9%), a wider cell (where the site was the same) by 0.010 eV (0.5%), and more held layers by 0.007 eV (0.4%), where the percentages are of those energies' mean size.", "method": "Plane-wave PAW DFT in our DFT code. rev-vdW-DF2 made the structures and vibrations, from starts that learned potentials proposed, and r²SCAN+rVV10, optB88-vdW and RPBE are single points on those structures. optB88-vdW is close kin to rev-vdW-DF2, so their agreement shows little. RPBE has no dispersion, so it binds large fragments too weakly, to the slab and to each other. A star marks what is adsorbed. Energies are electronic, with no zero-point energy unless they say so. PET-MAD ran with D3 dispersion. The slab is Mo66, with its lowest 30 atoms held, in a cell of 1.11 nm² by 25 Å, with a dipole correction. Its k-mesh is 2×2 shifted for structures and 3×3 for energies, which are extrapolated from a Gaussian smearing of 0.2 eV. Each energy had a search for lower electronic states. rev-vdW-DF2's also tested for a magnet, and the other methods have spin only where it found one. In a bond or a structure the slab's atoms are marked (s) and the layer's (l), and z is from the slab's highest atom under the layer alone. Atoms count as bonded within 1.22 times the sum of their covalent radii plus 0.1 Å, and hollows of different stacking aren't told apart. Wavenumbers are with the slab held still, so by the reduced mass the stretch of a bond to one of its atoms is too low, by up to about half where that atom is much the lighter. The layer is held still too, so the stretch of a heavy atom's bond to one of its light atoms can be several times too low. The layer's copies are spectators, and whatever the equation names is added to them. Every structure has that same count, which stay whole on the slab but are arranged anew, and its energy is taken against the layer alone, as its own search arranged it, which needn't be the lowest way. What is added can squeeze the spectators into the rest of a small cell, which can cost more than on a wide face at this coverage. Only a metal atom that is added, bare or in a complex, may bond to spectators, and not if one of its ligands is their like. Any other bond to one counts as another species, and so as another step. Whether such a layer would form, or last at a process's temperature, isn't tested here.", "the_layer_alone_in_rev-vdW-DF2": {"copies_by_their_bonds": {"Cl to 2 Mo": 5, "Cl to 3 Mo": 3}}, "known_errors": ["Against 9 binding energies of H, O and small molecules on Ru, Rh and Ir, derived from measurements, the mean absolute error was 0.33 eV (29% of the mean size) in rev-vdW-DF2, 0.49 (43%) in r²SCAN+rVV10, 0.33 (29%) in optB88-vdW and 0.29 (25%) in RPBE. In rev-vdW-DF2, all of them were too strong. RPBE's error is mostly that of NH₃ and two alkanes, which it binds too weakly or not at all. In rev-vdW-DF2, 7 differences between them of over 0.2 eV (0.61 on average) were 25% off, and 100% had the right sign. So rev-vdW-DF2 missed our pass mark (0.2 eV and 25%, with differences under 50% off and 85% right in sign). Trends between faces are barely tested. No measured case had a halogen, a precursor or a large ligand, or was on Mo or a compound.", "That check is of clean faces. Among spectators only two values were checked, water's binding among O on Ru and CO's barrier to burning among O on Rh (with 0.44 of a layer, against the measured 0.5), and the mean absolute error was 0.18 eV (20% of the mean size) in rev-vdW-DF2, 0.33 (37%) in r²SCAN+rVV10, 0.18 (21%) in optB88-vdW and 0.27 (30%) in RPBE. These are too few for a pass.", "A lower arrangement may exist. A fragment that is no step's reactant has seldom had such a start.", "Of 161 random states and tops on covered faces, a search twice as long from another seed found one lower by over 0.1 eV for 29 (18%), by 1.12 eV at most, and only a higher one for 25. It found one for 1 of the 2 that had none.", "In 14 random cases with no spin in the narrower cells, VASP's r²SCAN+rVV10 gave the saddles' heights over their two ends within 0.008 eV of this program's on average (1.0% of their mean size), and 0.04 eV at worst."], "search": "The learned potential PET-MAD relaxed 68 starts, and then 32 changes to the lowest. Some were set aside, as it bonded to a spectator (11 starts). Another learned potential relaxed the lowest again. DFT relaxed 5 of the proposed structures.", "reaction": "CH4(g) + H2O(g) → CH2OH* + 1.5 H2(g)", "its_energy_eV": {"covered": {"rev-vdW-DF2": 0.87, "r²SCAN+rVV10": 0.82, "optB88-vdW": 0.89, "RPBE": 1.94, "range": "1.12 eV, 99% of their mean size (0.07 eV without RPBE)", "signs": "agree"}, "clean": {"rev-vdW-DF2": 0.3, "r²SCAN+rVV10": 0.24, "optB88-vdW": 0.29, "RPBE": 0.98}}, "rise_from_the_clean_face_eV": {"rev-vdW-DF2": 0.57, "r²SCAN+rVV10": 0.58, "optB88-vdW": 0.6, "RPBE": 0.96, "range": "0.39 eV, 58% of their mean size (0.03 eV without RPBE)", "signs": "agree"}, "in_rev-vdW-DF2": {"bonded": "C to 2 Mo; O to 1 Mo", "bonded_on_the_clean_face": "C to 2 Mo; O to 1 Mo", "bonds_to_the_slab_Å": {"C1–Mo(s)": [2.31, 2.43], "O4–Mo(s)": [2.25]}, "own_bonds_Å": {"C1–H2": 1.1, "C1–H3": 1.1, "C1–O4": 1.46, "O4–H5": 0.98}, "bader_charge_e": -0.32, "bader_charges_e": {"C1": 0.04, "H2": 0.06, "H3": 0.05, "O4": -1.03, "H5": 0.57}, "work_function_eV": {"the_layer_alone": 5.08, "with_it": 4.78}, "wavenumbers_cm-1": "134 167 202 296 414 538 599 869 1059 1137 1279 1386 2955 3039 3527", "to_the_nearest_spectators_Å": ["H5–Cl(l) 3.00", "C1–Cl(l) 3.04", "O4–Cl(l) 3.07"], "structure_Å": "C1 0.00 0.00 1.92; H2 0.63 0.62 2.57; H3 -1.05 0.04 2.25; O4 0.51 -1.36 2.02; H5 -0.24 -1.99 1.89; Mo(s) -0.73 1.20 -0.06; Mo(s) 1.04 -0.65 -0.04; Cl(l) 0.34 -4.71 0.74; Cl(l) -1.06 2.84 1.72; Cl(l) 3.22 -0.29 1.06"}, "run_times": ["a search for a fragment's layers with the learned potential PET-MAD (84 atoms): 1,745 s on 16 vCPUs (AMD EPYC).", "anneals by molecular dynamics, and relaxations with a learned potential, and not DFT (74 atoms): 164 s on one shared H100.", "relaxations with a learned potential, and not DFT, 2 runs (74 to 79 atoms): 1 to 2 s each on one shared H100.", "rev-vdW-DF2 relaxation of a slab in our DFT code, 9 runs (74 to 79 atoms): 88 to 279 s each on 16 vCPUs (AMD EPYC, Intel Xeon).", "rev-vdW-DF2 single point on a slab in our DFT code, with a search for lower electronic states, 3 runs (74 to 79 atoms): 23 to 654 s each on 16 vCPUs (AMD EPYC, Intel Xeon).", "a search for a fragment's poses with the learned potential PET-MAD (71 atoms): 143 s on 16 vCPUs (AMD EPYC).", "a search for a fragment's poses among spectators with the learned potential PET-MAD (79 atoms): 263 s on 16 vCPUs (Intel Xeon).", "r²SCAN+rVV10 single point on a slab in our DFT code, with a search for lower electronic states, 2 runs (74 to 79 atoms): 201 to 547 s each on 16 vCPUs (AMD EPYC, Intel Xeon).", "optB88-vdW single point on a slab in our DFT code, with a search for lower electronic states, 2 runs (74 to 79 atoms): 61 to 78 s each on 16 vCPUs (AMD EPYC).", "RPBE single point on a slab in our DFT code, with a search for lower electronic states, 2 runs (74 to 79 atoms): 51 to 65 s each on 16 vCPUs (AMD EPYC).", "rev-vdW-DF2 force constants of an adsorbate by finite differences in our DFT code (79 atoms): 435 s on 16 vCPUs (AMD EPYC)."]}